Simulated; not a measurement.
{"formula": "Sr2PdAu3Sn4", "space_group": "P-4m2", "property": "orbital make-up of the electronic states", "method": {"name": "r²SCAN, with Löwdin's projections of the states", "program": "our DFT code", "known_error": "In our tests on 61 crystals, our DFT code and VASP agreed within 0.05 eV on a centre and 1 point on a share nine times in ten, but another choice of orbitals often changes a share by 10 to 60% of itself, and typically moves a centre by 0.1 eV, or by 0.3 for an early metal's d and 0.7 for a metal's p."}, "notes": ["Our DFT code projects the states on free atoms' orbitals, made orthogonal by Löwdin's method, and our own script averages over energy, so counts and shares are approximate.", "A shell's centre is the mean energy of the middle 80% of its filled states, over all its element's atoms, and its marks are the means around their 10% and 90% points. Its count includes its share of the bonds, so a formally empty shell has one too.", "Energies are from the Fermi level, and states are counted down to −12 eV, or −17 for Sn 5s and Sn 5p. A shell may have gaps between its marks, so its centre is a mean and needn't be a level. Weight in a distant band can pull a mark far out, and the centre too.", "Densities of states are of both spins, and are converged to about 5%, except beside narrow peaks and in dips. Those at the Fermi level are averaged over about 0.1 eV, so beside a steep edge they take in its tail.", "The rest of the states lies in shells that aren't named, such as most elements' outer s, or in no orbital, as between the atoms. Most metals' empty p shells aren't projected on, so their neighbours' counts and shares take in part of that weight.", "The empty d shell of Sr is projected on for the shares, and not for the counts.", "The d shell of Sr is wide enough to take in part of the neighbours' states, so its weight at the Fermi level can be too high.", "These states are calculated without spin–orbit coupling, which would split Au 5d and Sn 5p."], "values": {"filled_shells": {"Pd 4d": {"electrons_per_atom": 9.4, "centre_eV": -2.99, "lower_mark_eV": -4.1, "upper_mark_eV": -1.7}, "Au 5d": {"electrons_per_atom": 9.7, "centre_eV": -5.11, "lower_mark_eV": -6.0, "upper_mark_eV": -3.7}, "Sn 5s": {"electrons_per_atom": 1.6, "centre_eV": -7.44, "lower_mark_eV": -9.7, "upper_mark_eV": -2.1}, "Sn 5p": {"electrons_per_atom": 3.1, "centre_eV": -3.0, "lower_mark_eV": -6.3, "upper_mark_eV": -0.5}}, "states_at_the_fermi_level_per_eV_per_atom": 0.43, "mean_states_per_eV_per_atom_in_ranges_from_the_fermi_level": {"−1.5 to 0 eV": 0.46, "−0.3 to 0 eV": 0.47, "0 to 0.3 eV": 0.39, "0 to 1.5 eV": 0.33}, "shares_at_the_fermi_level_percent": {"Sn 5p": 48, "Sr 4d": 19, "Au 5d": 8, "Sn 5s": 7, "Pd 4d": 7, "the rest": 11}, "states_at_the_fermi_level_per_eV_per_atom_of_its_element": {"Sr 4d": 0.42, "Pd 4d": 0.32, "Au 5d": 0.11, "Sn 5s": 0.081, "Sn 5p": 0.52}}, "structure": {"cell": {"a": 4.694, "c": 11.203}, "sites": [["Sr", "2g", 0, 0.5, 0.2396], ["Pd", "1a", 0, 0, 0], ["Au", "1b", 0.5, 0.5, 0], ["Au", "2g", 0, 0.5, 0.6389], ["Sn", "1c", 0.5, 0.5, 0.5], ["Sn", "1d", 0, 0, 0.5], ["Sn", "2g", 0, 0.5, 0.879]], "relaxed_in": "r²SCAN", "starting_structure": "a calculated one from the Alexandria database"}, "ground_state": {"method": "r²SCAN", "program": "our DFT code", "energy_above_hull_meV_per_atom": 15, "magnetic_order": "none"}, "notes_on_the_results": {"notes": ["Within 1.5 eV of the Fermi level the density of states, per eV and atom and averaged over about 0.1 eV, is highest (0.60) at the lower end of that range. Within 1.5 eV of the Fermi level it is lowest (0.21) at +1.25 eV."]}, "run_times": {"this_property": ["Our DFT code, r²SCAN single point with density of states, 2 runs (10 atoms, 256 k-points, 1,176-point k-mesh for the density of states): 43 to 47 s each on 16 vCPUs (AMD EPYC).", "Of these, the runs added for the analysis of the shells (methods run: r²SCAN) used 11 vCPU-minutes.", "Of these, the runs added for the analysis of the Fermi level (methods run: r²SCAN) used 13 vCPU-minutes.", "A calculation may also rest on runs that weren't added for it."]}}